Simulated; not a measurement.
{"formula": "MgAgIn2", "space_group": "I4/mmm", "property": "electric field gradients and quadrupole couplings", "method": {"name": "r²SCAN", "program": "dft", "known_error": "In our tests on 74 crystals, 83 quadrupole couplings of various elements lay typically 10% from the measured ones, and within 25% four times in five, though small ones can be far off."}, "notes": ["The gradients are for atoms at rest. Vzz is the tensor's principal value of largest size. A coupling is the size of eQVzz/h, for the isotope's tabulated quadrupole moment Q (Stone, IAEA, INDC(NDS)-0833, 2021). A site's number counts its element's sites in the structure's order.", "Spin–orbit coupling is left out, which can move the gradients at and beside In. In our tests it moved some heavy elements' by next to nothing, and Bi's in Bi₂Se₃ by over half."], "caution": "Some of these results are doubtful; see the notes after them.", "values": {"sites": {"Mg": {"Vzz_1e21_V_per_m2": 0.41, "asymmetry": 0.0, "isotope": "25Mg", "quadrupole_coupling_size_MHz": 1.97, "highest_NQR_line_MHz": 0.591}, "Ag": {"Vzz_1e21_V_per_m2": null}, "In1": {"Vzz_1e21_V_per_m2": -3.22, "asymmetry": 0.18, "Vzz_axis": "at right angles to c", "isotope": "115In", "quadrupole_coupling_size_MHz": 60.0, "highest_NQR_line_MHz": 9.98}, "In2": {"Vzz_1e21_V_per_m2": 3.61, "asymmetry": 0.0, "Vzz_axis": "along c", "isotope": "115In", "quadrupole_coupling_size_MHz": 67.4, "highest_NQR_line_MHz": 11.2}}}, "structure": {"cell": {"a": 4.433, "c": 17.566}, "sites": [["Mg", "4e", 0, 0, 0.139], ["Ag", "4d", 0, 0.5, 0.25], ["In", "4c", 0, 0.5, 0], ["In", "4e", 0, 0, 0.3593]], "relaxed_in": "r²SCAN", "starting_structure": "a calculated one from the Alexandria database"}, "ground_state": {"method": "r²SCAN", "program": "dft", "energy_above_hull_meV_per_atom": 24, "magnetic_order": "none"}, "notes_on_the_results": {"notes": ["In 10²¹ V/m², Vzz comes out as −0.42 (asymmetry 0.00) at Ag. That isn't given as a value, since it changes much with the k-points.", "By Löwdin's projections, In1's p orbital along the axis of Vzz holds 0.76 electrons, and the two across it 0.67 each on average; In2's p orbital along the axis of Vzz holds 0.81 electrons, and the two across it 0.94 each on average. These counts move charge from anions to cations, so they compare only between sites with like neighbours, and to about 0.03 electron. In our tests an imbalance of under 0.2 electron followed the gradient poorly.", "At Mg, a coarser mesh of k-points may change the gradient by up to a quarter, or by 0.04 × 10²¹ V/m² where it is small."]}, "run_times": {"this_property": ["r²SCAN single point with electric field gradients (8 atoms, 2,352 k-points): 11 s on 16 vCPUs (AMD EPYC).", "r²SCAN single point with electric field gradients (8 atoms, 1,125 k-points): 27 s on 4 vCPUs (AMD EPYC).", "r²SCAN single point (8 atoms, 512 k-points): 23 s on 4 vCPUs (AMD EPYC).", "Together these used 6.3 vCPU-minutes."]}}